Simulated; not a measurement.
{"material": "amorphous BLaO₃ on GaN", "family": "amorphous insulators on GaN and silicon carbide", "design": {"channel": "GaN", "host": "La", "guest": "B", "share": 0.5, "nitrogen": 0}, "what": "one cell of amorphous BLaO₃", "formula": "La21B21O63", "method": "Quenched from the melt with the learned potential PET-MAD, which also gave the vibrations, and relaxed with its cell in r²SCAN (our DFT code). The gap with vibrations is from one snapshot, so its difference from the gap at rest is noisy. A gap is at Γ. It passes over one filled level for every 20 anions, and up to as many empty ones that are spread over fewer than ten atoms. The optical permittivity is from r²SCAN in VASP.", "check_against_measurements": {"summary": "Barriers for holes were compared with 18 photoemission values from three groups, mostly of simple oxides on GaN. A change of insulator within one group's values was 0.63 eV off, against 1.03 eV for predicting no change, but among the metal oxides alone it was hardly better than predicting no change. Barriers for electrons failed the same check (1.6 eV off, no better than no change), and oxynitrides, the interface's own dipole and the other properties are unchecked.", "properties": {"barrier for holes": {"bar": "missed, with an error in a change of 0.63 eV, where 0.5 was allowed and predicting no change gives 1.03", "least_change_taken_as_resolved": "0.65 eV"}}, "failed": {"barrier for electrons": "an error in a change of 1.63 eV, against a bar of 0.50 and 1.60 for predicting no change"}}, "known_limit": "Against 12 measured cases on GaN and SiC, ten of this method's conduction edges were within about 0.8 eV, as often high as low. MgO's was about 3 eV too low, and that of an oxide of Al and Ti 1.5 eV too high. So a change in the barrier for electrons between insulators was no better than predicting none.", "caveats": ["By our own rule, a cell is partly crystallised if its cations' strongest Bragg peak is over half a perfect crystal's. Glassy ones have 0.15 to 0.4 of it, and some lie between.", "The hybrid's gaps of these glasses can miss those of real films by about 2 eV either way. Silica's is 9.9 eV against a measured 8.9 (Afanas'ev and Stesmans, 2000), and MgO's barriers on GaN are 2.3 eV for holes and 0.1 for electrons, against a measured 1.2 and 2.8 (Supardan and colleagues, 2019)."], "quench_ps": 14.7, "partly_crystallised": false, "density_g_cm3": 4.695, "optical_permittivity_zz": 3.271, "gap_ev": {"r2scan": 4.709, "hse06": 5.863, "dielectric_dependent_pbe0": 7.124, "dielectric_dependent_pbe0_with_vibrations": 6.821}, "cations": {"B": {"anions_around": 3.0, "median_bond_angstrom": 1.378}, "La": {"anions_around": 7.571, "median_bond_angstrom": 2.545}}, "largest_force_left_ev_angstrom": 0.029, "structure_from_learned_potential": {"lattice_angstrom": [[11.357, 0.0, 0.0], [0.0, 11.357, 0.0], [0.0, 0.0, 11.357]], "sites_fractional": [["O", 0.2343, 0.623, 0.4601], ["La", 0.0012, 0.1784, 0.0785], ["O", 0.0701, 0.2006, 0.6704], ["O", 0.3465, 0.4623, 0.3961], ["O", 0.058, 0.3403, 0.508], ["O", 0.7082, 0.4484, 0.3686], ["B", 0.0982, 0.9738, 0.8771], ["B", 0.654, 0.358, 0.3088], ["La", 0.6657, 0.5459, 0.7177], ["B", 0.9984, 0.9833, 0.4533], ["B", 0.2884, 0.7512, 0.0434], ["B", 0.3052, 0.2959, 0.0554], ["B", 0.6207, 0.6069, 0.1278], ["O", 0.8698, 0.1891, 0.8767], ["O", 0.134, 0.5485, 0.2393], ["O", 0.2522, 0.8081, 0.146], ["B", 0.8048, 0.7473, 0.6298], ["O", 0.8068, 0.8157, 0.17], ["O", 0.2962, 0.8192, 0.9447], ["La", 0.9575, 0.3676, 0.7601], ["O", 0.4977, 0.6642, 0.4439], ["O", 0.6203, 0.3645, 0.1931], ["La", 0.1442, 0.4998, 0.0257], ["B", 0.3156, 0.5388, 0.4817], ["O", 0.4786, 0.9419, 0.7355], ["O", 0.7481, 0.7677, 0.737], ["O", 0.1533, 0.6799, 0.7437], ["O", 0.5352, 0.0225, 0.3332], ["O", 0.8543, 0.2676, 0.1775], ["La", 0.5862, 0.1572, 0.1629], ["La", 0.8963, 0.058, 0.6818], ["B", 0.7691, 0.949, 0.4716], ["O", 0.5782, 0.5467, 0.0309], ["La", 0.7704, 0.648, 0.3573], ["O", 0.6557, 0.2476, 0.365], ["O", 0.5964, 0.3567, 0.7057], ["O", 0.0622, 0.9632, 0.3511], ["O", 0.6772, 0.2399, 0.9542], ["B", 0.0933, 0.0664, 0.2883], ["O", 0.7819, 0.763, 0.9707], ["La", 0.3557, 0.7267, 0.7722], ["O", 0.4173, 0.8536, 0.3286], ["La", 0.6226, 0.2038, 0.5843], ["La", 0.2598, 0.0454, 0.6394], ["O", 0.3114, 0.3776, 0.9675], ["La", 0.2998, 0.0115, 0.0371], ["O", 0.905, 0.8086, 0.6085], ["B", 0.5246, 0.6034, 0.9347], ["O", 0.5216, 0.6957, 0.6454], ["O", 0.0163, 0.9239, 0.8034], ["B", 0.4502, 0.1013, 0.3901], ["O", 0.8246, 0.241, 0.5957], ["O", 0.7044, 0.0911, 0.8003], ["La", 0.942, 0.7223, 0.8403], ["O", 0.9032, 0.9991, 0.1591], ["O", 0.4829, 0.0458, 0.9158], ["O", 0.7069, 0.9853, 0.0808], ["O", 0.4672, 0.9607, 0.148], ["O", 0.4, 0.1817, 0.3214], ["O", 0.7497, 0.6204, 0.1239], ["B", 0.4663, 0.0475, 0.7964], ["O", 0.7676, 0.6528, 0.5624], ["O", 0.5294, 0.7216, 0.9204], ["O", 0.3171, 0.635, 0.0503], ["O", 0.2143, 0.2046, 0.5183], ["O", 0.0471, 0.1731, 0.3154], ["B", 0.7814, 0.7346, 0.0834], ["La", 0.2287, 0.3061, 0.3391], ["B", 0.1028, 0.5685, 0.7347], ["La", 0.636, 0.8966, 0.8914], ["O", 0.5671, 0.6515, 0.2185], ["O", 0.1991, 0.0298, 0.8391], ["B", 0.1115, 0.2498, 0.5664], ["La", 0.7933, 0.409, 0.0454], ["O", 0.8793, 0.0062, 0.4494], ["B", 0.8032, 0.9437, 0.1356], ["O", 0.4403, 0.0789, 0.5069], ["B", 0.4686, 0.9377, 0.2631], ["O", 0.008, 0.6958, 0.3335], ["O", 0.7052, 0.0014, 0.5603], ["O", 0.0011, 0.5663, 0.6698], ["B", 0.0313, 0.579, 0.2962], ["La", 0.5246, 0.8737, 0.5157], ["O", 0.2046, 0.2941, 0.1249], ["B", 0.7489, 0.1731, 0.8788], ["O", 0.9387, 0.5016, 0.3122], ["O", 0.2885, 0.8421, 0.6042], ["O", 0.0244, 0.6819, 0.0184], ["O", 0.7269, 0.8558, 0.4132], ["O", 0.4872, 0.5326, 0.8459], ["O", 0.1355, 0.4778, 0.8047], ["La", 0.8845, 0.3061, 0.3885], ["O", 0.0799, 0.9729, 0.9964], ["O", 0.3968, 0.2165, 0.066], ["O", 0.3852, 0.551, 0.5854], ["La", 0.1038, 0.7547, 0.5449], ["La", 0.3568, 0.6582, 0.2708], ["B", 0.4708, 0.6341, 0.5544], ["O", 0.815, 0.5017, 0.8452], ["O", 0.0588, 0.9791, 0.5541], ["O", 0.4357, 0.1501, 0.7396], ["La", 0.0453, 0.832, 0.1607], ["O", 0.9875, 0.3702, 0.9845], ["O", 0.1619, 0.0491, 0.1949], ["La", 0.4824, 0.3112, 0.8707]]}, "structure_after_r2scan": {"lattice_angstrom": [[11.323, 0.009, 0.221], [0.009, 11.068, 0.188], [0.221, 0.188, 11.724]], "sites_fractional": [["O", 0.2592, 0.6159, 0.4643], ["La", 0.004, 0.1759, 0.0881], ["O", 0.0594, 0.2196, 0.662], ["O", 0.3665, 0.4529, 0.3925], ["O", 0.0512, 0.3404, 0.4838], ["O", 0.6914, 0.4387, 0.3767], ["B", 0.0929, 0.9823, 0.8766], ["B", 0.6458, 0.3544, 0.3066], ["La", 0.6695, 0.5535, 0.7349], ["B", 0.997, 0.9867, 0.4581], ["B", 0.2919, 0.7379, 0.0483], ["B", 0.2977, 0.2859, 0.0475], ["B", 0.6189, 0.5968, 0.1269], ["O", 0.8604, 0.2183, 0.8719], ["O", 0.1277, 0.5116, 0.2551], ["O", 0.2497, 0.7975, 0.1438], ["B", 0.8169, 0.7443, 0.636], ["O", 0.8005, 0.8072, 0.1732], ["O", 0.2997, 0.8048, 0.9485], ["La", 0.9824, 0.382, 0.7805], ["O", 0.5248, 0.6595, 0.447], ["O", 0.6212, 0.3741, 0.194], ["La", 0.1442, 0.4997, 0.0378], ["B", 0.3392, 0.5258, 0.4798], ["O", 0.4819, 0.9317, 0.7366], ["O", 0.7601, 0.7702, 0.7418], ["O", 0.1539, 0.7123, 0.7345], ["O", 0.5233, 0.0177, 0.329], ["O", 0.8543, 0.2728, 0.1754], ["La", 0.5769, 0.1598, 0.1622], ["La", 0.8873, 0.0722, 0.6745], ["B", 0.7631, 0.955, 0.4757], ["O", 0.5797, 0.5446, 0.0298], ["La", 0.7391, 0.647, 0.367], ["O", 0.6436, 0.236, 0.3519], ["O", 0.6046, 0.3598, 0.711], ["O", 0.058, 0.9551, 0.3576], ["O", 0.6658, 0.24, 0.9569], ["B", 0.092, 0.0567, 0.2878], ["O", 0.7824, 0.7619, 0.9787], ["La", 0.359, 0.7388, 0.7688], ["O", 0.4067, 0.8454, 0.3291], ["La", 0.6108, 0.2232, 0.5682], ["La", 0.2549, 0.056, 0.6351], ["O", 0.2858, 0.3489, 0.9465], ["La", 0.2969, 0.0023, 0.0318], ["O", 0.9218, 0.7999, 0.6123], ["B", 0.5202, 0.5985, 0.9379], ["O", 0.5232, 0.6901, 0.6437], ["O", 0.0018, 0.9454, 0.812], ["B", 0.4437, 0.1053, 0.3826], ["O", 0.8104, 0.2383, 0.5696], ["O", 0.7108, 0.0899, 0.8121], ["La", 0.949, 0.7289, 0.8493], ["O", 0.8944, 0.9968, 0.1658], ["O", 0.4727, 0.0452, 0.9038], ["O", 0.7021, 0.9824, 0.0849], ["O", 0.456, 0.9605, 0.1511], ["O", 0.3915, 0.1824, 0.3115], ["O", 0.7478, 0.6088, 0.1271], ["B", 0.4638, 0.0411, 0.7874], ["O", 0.7723, 0.6525, 0.5723], ["O", 0.5312, 0.7185, 0.9118], ["O", 0.3247, 0.6198, 0.0629], ["O", 0.2206, 0.2306, 0.5262], ["O", 0.0499, 0.1684, 0.3105], ["B", 0.7806, 0.727, 0.0882], ["La", 0.2226, 0.3159, 0.3356], ["B", 0.119, 0.5922, 0.7349], ["La", 0.6402, 0.8983, 0.8966], ["O", 0.5612, 0.646, 0.2124], ["O", 0.2008, 0.0239, 0.8326], ["B", 0.1072, 0.2655, 0.5582], ["La", 0.7917, 0.4042, 0.037], ["O", 0.8774, 0.01, 0.4596], ["B", 0.7958, 0.939, 0.1401], ["O", 0.4356, 0.0901, 0.4979], ["B", 0.4571, 0.934, 0.2632], ["O", 0.0464, 0.6934, 0.3352], ["O", 0.6929, 0.0076, 0.5584], ["O", 0.051, 0.5562, 0.6505], ["B", 0.033, 0.5724, 0.3075], ["La", 0.5146, 0.8787, 0.5144], ["O", 0.2058, 0.291, 0.1281], ["B", 0.7445, 0.1818, 0.8806], ["O", 0.9234, 0.5202, 0.3261], ["O", 0.3036, 0.8548, 0.5923], ["O", 0.0214, 0.6824, 0.0288], ["O", 0.7266, 0.8602, 0.4184], ["O", 0.4803, 0.5242, 0.8579], ["O", 0.133, 0.5237, 0.8323], ["La", 0.8792, 0.3062, 0.3822], ["O", 0.0795, 0.9792, 0.9944], ["O", 0.3981, 0.2167, 0.0617], ["O", 0.4078, 0.5306, 0.5781], ["La", 0.1159, 0.7521, 0.5313], ["La", 0.3583, 0.6512, 0.272], ["B", 0.4881, 0.6238, 0.5537], ["O", 0.8354, 0.5171, 0.8434], ["O", 0.0603, 0.9934, 0.5514], ["O", 0.4382, 0.1454, 0.7255], ["La", 0.0402, 0.829, 0.1668], ["O", 0.9949, 0.3697, 0.9882], ["O", 0.1543, 0.0325, 0.1918], ["La", 0.4762, 0.2985, 0.8633]]}, "run_times": ["r²SCAN and HSE06 on the channel's crystal in our DFT code (4 atoms): 11 s on 16 vCPUs (Intel Xeon).", "melt, quench and vibrations of the glass with PET-MAD, 6 runs (105 atoms): 2,543 to 3,599 s each on 4 vCPUs (AMD EPYC).", "r²SCAN relaxation of the glass in our DFT code, 6 runs (105 atoms): 509 to 1,582 s each on 16 vCPUs (AMD EPYC, Intel Xeon).", "levels of the glass in our DFT code, once with HSE06 and twice with dielectric-dependent PBE0, 6 runs (105 atoms): 310 to 677 s each on 16 vCPUs (AMD EPYC, Intel Xeon).", "melt and quench of the insulator on the channel with PET-MAD, 10 runs (292 atoms): 1,561 to 2,858 s each on 16 vCPUs (AMD EPYC).", "r²SCAN relaxation of the stack in our DFT code, 10 runs (382 atoms): 406 to 1,367 s each on 16 vCPUs (AMD EPYC, Intel Xeon)."]}